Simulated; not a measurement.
{"formula": "HoYGeI2", "space_group": "P3m1", "property": "relaxed structure and formation energy", "method": {"name": "r²SCAN+rVV10", "program": "our DFT code", "known_error": "On layered crystals in our tests, it missed measured formation enthalpies by 0.08 eV per atom and volumes by 1.9% on average. Its competing phases and elements may have used any of our builds. Put on one zero, their energies agreed within 0.13 meV per atom in nine of ten, but about one magnetic run in fifty ended in another state."}, "notes": ["A learned potential took the relaxation's first steps, and DFT finished it. No distortion of lower symmetry was looked for, except any that an order of spins or orbitals brings, so the crystal may be unstable against one.", "The values with spin–orbit coupling rest on a further run, with no atom moved. All the others leave it out. In our tests on six compounds, our DFT code and VASP differed by 0.01 eV per atom on average in the coupling's effect on the formation energy.", "The hull is built from a list of measured and predicted phases of these elements, in the same method. Most of those were relaxed by a learned potential and then loosely by DFT, which in a few left the potential's cell as it was.", "A label such as I1 counts that element's sites, in the structure's order.", "Our list of phases has no other structure of this formula, so none was compared.", "Ho is calculated as trivalent, with its 4f electrons held in the core, so their moment and levels are left out. Its PAW file is pslibrary's, regenerated with an added f projector that was set by agreement with VASP.", "Holding 4f in the core leaves false steps in formation energy from one lanthanide to the next. The energy above the hull mostly cancels these steps. A frozen 4f shell overstates the lanthanides' contraction. In our r²SCAN tests against measured cells, insulators' volumes were typically 2% too large with Pr or Nd and 1 to 2% too small with Dy to Tm, against 0.5% too large with Y, La or Lu.", "With spin–orbit coupling a gap in r²SCAN+rVV10 is usually too narrow, so it needn't be nearer the real one than the gap without.", "Its values with spin–orbit coupling are our DFT code's without it, plus the changes that VASP finds in r²SCAN, since our DFT code can't add it with our PAW files that hold 4f electrons in the core."], "caution": "Some of these results are doubtful; see the notes after them.", "values": {"formation_energy_eV_per_atom": -1.437, "energy_above_hull_meV_per_atom": 2, "band_gap_eV": 0.31, "gap_is_direct": false, "least_direct_gap_eV": 0.73, "density_g_per_cm3": 5.98, "volume_Å3_per_atom": 32.23, "magnetic_order_without_4f_moments": "none", "formation_energy_with_spin_orbit_eV_per_atom": -1.423, "band_gap_with_spin_orbit_eV": 0.19, "least_direct_gap_with_spin_orbit_eV": 0.71, "dimensions_of_bonding": 2, "is_polar": true, "nearest_neighbours_Å": {"Ho–Ge": 2.86, "Y–Ge": 2.88, "Ho–I": 3.13, "Y–I": 3.15}, "neighbours": {"Ho": "3 Ge at 2.86 Å and 3 I at 3.13 Å", "Y": "3 Ge at 2.88 Å and 3 I at 3.15 Å", "Ge": "3 Ho at 2.86 Å and 3 Y at 2.88 Å", "I1": "3 Y at 3.15 Å", "I2": "3 Ho at 3.13 Å"}, "shortest_distances_of_other_pairs_Å": {"Ho–Y": 3.92}, "lowest_mixture_of_other_formulas": [{"formula": "Ho2GeI2", "space_group": "R-3m", "share_of_atoms": 0.5, "formation_energy_eV_per_atom": -1.429, "structure_is_by_analogy": true}, {"formula": "Y2GeI2", "space_group": "R-3m", "share_of_atoms": 0.5, "formation_energy_eV_per_atom": -1.448, "structure_is_from": "the Materials Project"}], "energy_above_that_mixture_meV_per_atom": 2}, "structure": {"cell": {"a": 4.198, "c": 10.562}, "sites": [["Ho", "1a", 0, 0, 0], ["Y", "1b", "1/3", "2/3", 0.2922], ["Ge", "1c", "2/3", "1/3", 0.1445], ["I", "1a", 0, 0, 0.4823], ["I", "1b", "1/3", "2/3", 0.8123]], "relaxed_in": "r²SCAN+rVV10", "before_relaxation": {"source": "a calculated one from the Open Quantum Materials Database", "space_group": "P3m1", "cell": {"a": 4.234, "c": 11.24}, "sites": [["Ho", "1a", 0, 0, 0], ["Y", "1b", "1/3", "2/3", 0.2764], ["Ge", "1c", "2/3", "1/3", 0.137], ["I", "1a", 0, 0, 0.4555], ["I", "1b", "1/3", "2/3", 0.8226]]}}, "notes_on_the_results": {"notes": ["With a gap as narrow as this crystal's, r²SCAN+rVV10 can put the wrong valley lowest, as it does in Ge.", "Through its 3 I, Ho shares corners with 6 Ho (Ho–I–Ho 84°). Through its 3 I, Y shares corners with 6 Y (Y–I–Y 84°). That count leaves out Ge.", "The strongest bonds, judged by their lengths, form layers, and the shortest contact between those is I–I at 4.25 Å.", "The formation energy is relative to hcp Ho (taken without spin, though weak 5d moments would lower that metal by about 20 meV per atom in r²SCAN with 4f frozen), hcp Y (ferromagnetic in r²SCAN+rVV10, unlike the real metal; the moments lower that metal by about 40 meV per Y atom), diamond Ge and solid I₂.", "No moments survive from a start with parallel spins.", "The band gap is indirect, from Γ to M. The least direct gap lies at M.", "In VASP's r²SCAN, the gap with spin–orbit coupling is 0.23 eV, against 0.34 eV without it. Its band edges weren't searched for again with spin–orbit coupling, so its gap with that may be too wide.", "In r²SCAN+rVV10, a gap as narrow as this crystal's is often half the real one, or less."]}, "run_times": {"relaxation_and_ground_state": ["The learned potential PET-OMat, first guess at the structure, which DFT may not use (5 atoms): 9 s on 4 vCPUs (AMD EPYC).", "Our DFT code, r²SCAN+rVV10 single point, 4 runs (5 atoms): from 8 s (72 k-points, light settings) to 22 s (400 k-points) on 4 vCPUs (Intel Xeon), summing to 57 s.", "Our DFT code, r²SCAN+rVV10 relaxation, 2 runs (5 atoms): 25 s (243 k-points, 5 steps) and 30 s (144 k-points, 7 steps) on 4 vCPUs (Intel Xeon).", "Our DFT code, r²SCAN+rVV10 single point with band energies, 3 runs (5 atoms, 144 k-points): from 18 s (bands at 15 k-points) to 35 s (bands at 123 k-points) on 4 vCPUs (Intel Xeon), summing to 73 s."]}}